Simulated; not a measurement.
{"formula": "CsHgF6", "space_group": "C2/m", "property": "effective masses", "method": {"name": "r²SCAN without spin–orbit coupling or phonons, as the bare bands' conductivity masses, averaged over each edge's carriers at 300 K", "program": "The DFT code and BoltzTraP2 26.3.1"}, "notes": ["A carrier's mass is the harmonic mean over directions.", "The distance to the next band is the least at one k-point, among the states within 0.1 eV of the edge.", "The masses are averaged over magnetic domains.", "The moments are held in their order, which a real crystal may have lost at 300 K. Another order, even of nearly the same energy, can halve or double a heavy mass.", "Values are capped at 50 mₑ. A heavier mass is only rough, and the interpolation's noise can make it far too light.", "The remaining notes are on the crystal's structure and ground state.", "r²SCAN can choose the wrong magnetic order, or give one to a crystal that really has none."], "caution": "Some of these results are doubtful; see the notes after them.", "values": {"electron_mass_mₑ": 13, "electron_masses_by_direction_mₑ": {"at 9° from a": 8.2, "along b": 14, "at 9° from the normal to the ab plane": 24}, "electron_density_of_states_mass_mₑ": 8.4, "effective_density_of_conduction_states_at_300_K_per_cm3": 6.1e+20, "distance_to_the_next_conduction_band_of_its_spin_eV": 0.34, "hole_mass_mₑ": 13, "hole_masses_by_direction_mₑ": {"at 9° from the normal to the ab plane": 6.7, "along b": 16, "at 9° from a": "over 50"}, "hole_density_of_states_mass_mₑ": 13, "effective_density_of_valence_states_at_300_K_per_cm3": 1.2e+21, "distance_to_the_next_valence_band_of_its_spin_eV": 0.94}, "structure": {"cell": {"a": 9.315, "b": 6.014, "c": 6.617, "beta": 120.87}, "sites": [["Cs", "2a", 0, 0, 0], ["Hg", "2d", 0, 0.5, 0.5], ["F", "4i", 0.3483, 0, 0.6132], ["F", "8j", 0.1418, 0.2672, 0.7433]], "relaxed_in": "r²SCAN", "starting_structure": "a calculated one from the Alexandria database"}, "ground_state": {"method": "r²SCAN", "program": "dft", "energy_above_hull_meV_per_atom": 54, "magnetic_order": "antiferromagnetic"}, "notes_on_the_results": {"notes": ["Holes: 6.69 mₑ at 9° from the normal to the ab plane, 16.0 along b and 72 at 9° from a, with a harmonic mean of 13.3. Their density-of-states mass, with all bands and valleys, is 13.2 mₑ. At the edge's own wavevector, the next band of its spin lies 1.02 eV lower. Among the states within 0.1 eV of the edge, that vertical distance falls to about 0.94 eV.", "The gap of these bands, 0.47 eV, is well under HSE06's, 1.63, so their edges may be other states than the real ones, or have other shapes.", "The magnetic cell is twice as large as the crystal's primitive cell. That folds the bands, so the next band can be the same one, brought from another wavevector.", "The remaining notes are on the crystal's structure and ground state.", "In r²SCAN, a gap as narrow as this crystal's is often half the real one, or less."], "on_the_method": {"known_error": "We have no test on magnets or on bands as narrow as its electrons' and holes', whose masses depend strongly on the functional, and whose real carriers often hop as small polarons."}}, "run_times": {"this_property": ["r²SCAN single point with band energies, 5 runs (16 atoms, 126 k-points, spin-polarised): from 20 s (bands at 1 k-point) to 73 s (bands at 98 k-points) on 16 vCPUs (Intel Xeon), summing to 4.5 min.", "BoltzTraP2, band interpolation and Boltzmann transport (16 atoms, 6 bands, 209 irreducible k-points): 3 s on 4 vCPUs (AMD EPYC).", "Together these used 71 vCPU-minutes."]}}